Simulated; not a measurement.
{"formula": "Sr2La2O5", "space_group": "Cmce", "property": "spin–orbit splittings at the band edges", "method": {"name": "r²SCAN with spin–orbit coupling", "program": "dft", "known_error": "In our tests on 11 semiconductors with no atom heavier than tellurium, r²SCAN's split-off energies were typically 5% under the measured ones (in Carrier and Wei, arXiv:cond-mat/0403409), while its gaps are usually too narrow, and its spin splittings have had only one test against measurement (Sakano et al., arXiv:1205.3005)."}, "notes": ["The bands, and so the gap, were made self-consistent with spin–orbit coupling, with no atom moved.", "The crystal has an inversion, which with time reversal keeps every level twofold, so no band's spins are split.", "Coordinates of k are in the reciprocal axes of the conventional cell.", "The remaining notes are on the crystal's structure and ground state.", "The gap in r²SCAN is typically 20 to 30% too narrow, by our tests."], "values": {"r²SCAN_gap_without_the_coupling_eV": 3.92, "r²SCAN_gap_with_the_coupling_eV": 3.89, "valence_top_at": "Γ", "conduction_bottom_at": "zone-boundary point k = (1, 0, 0)", "valence_spin_splitting_meV": 0, "valence_spin_splitting_coefficient_α_eV_Å": 0, "conduction_spin_splitting_meV": 0, "conduction_spin_splitting_coefficient_α_eV_Å": 0}, "structure": {"cell": {"a": 12.277, "b": 6.821, "c": 6.858}, "sites": [["Sr", "8d", 0.2063, 0, 0], ["La", "8f", 0, 0.1673, 0.667], ["O", "4a", 0, 0, 0], ["O", "16g", 0.13, 0.1585, 0.3481]], "relaxed_in": "r²SCAN", "starting_structure": "a calculated one from the Alexandria database"}, "ground_state": {"method": "r²SCAN", "program": "dft", "energy_above_hull_meV_per_atom": 60, "magnetic_order": "none"}, "notes_on_the_results": {"notes": ["Without the coupling, neither edge is a threefold level that lies clear of the other bands, so no split-off energy is given."]}, "run_times": {"this_property": ["r²SCAN+SOC single point with band energies (18 atoms, 36 k-points, with a search for the band edges over many further k-points): 26 s on 16 vCPUs (AMD EPYC)."]}}